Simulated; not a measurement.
{"formula": "K6I3Br2Cl", "space_group": "C2/m", "property": "Bader charges", "method": {"name": "r²SCAN+rVV10, with Bader's analysis of the density", "program": "our DFT code", "known_error": "In our tests on over 100 crystals, our DFT code's and VASP's mean charges of an element differed by 0.01 e in the median, and by about 0.3 e at most, in perchlorates, where our DFT code's match a calculation with all the electrons."}, "notes": ["A Bader charge is not an oxidation state: in a salt it's usually smaller, and in an alloy it also counts how the atoms share the space.", "Our own script averages the atoms' charges, and gives any maximum of the density on a bond between two like atoms of a non-metal or metalloid to those atoms.", "The values leave out spin–orbit coupling.", "The remaining notes are on the crystal's structure and ground state.", "The gap of a halide in r²SCAN+rVV10 is typically 25 to 35% too narrow, by our tests.", "With spin–orbit coupling a gap in r²SCAN+rVV10 is usually too narrow, so it needn't be nearer the real one than the gap without."], "values": {"mean_charges_e": {"K": 0.83, "I": -0.82, "Br": -0.84, "Cl": -0.87}, "mean_basin_volumes_Å3": {"K": 22.4, "I": 59.9, "Br": 48.9, "Cl": 42.6}}, "structure": {"cell": {"a": 8.224, "b": 14.242, "c": 8.246, "beta": 109.43}, "sites": [["K", "4i", 0.2511, 0, 0.7292], ["K", "8j", 0.2382, 0.3373, 0.7268], ["I", "2a", 0, 0, 0], ["I", "4g", 0, 0.3306, 0], ["Br", "4h", 0, 0.1663, 0.5], ["Cl", "2d", 0, 0.5, 0.5]], "relaxed_in": "r²SCAN+rVV10", "starting_structure": "a calculated one from the Alexandria database"}, "ground_state": {"method": "r²SCAN+rVV10", "program": "our DFT code", "energy_above_hull_meV_per_atom": 11, "magnetic_order": "none"}, "run_times": {"this_property": ["Our DFT code, r²SCAN+rVV10 single point with Bader charges (12 atoms, 100 k-points): 26 s on 16 vCPUs (Intel Xeon)."]}}